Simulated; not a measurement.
{"formula": "CdTl2SnPo4", "space_group": "I-42m", "property": "refractive index and optical absorption", "method": {"name": "r²SCAN with spin–orbit coupling, by independent particles, with the shift that would give HSE06's gap without the coupling, and without excitons, local fields or phonons", "program": "dft"}, "notes": ["Optical spectrum by independent particles, in the DFT code with r²SCAN and spin–orbit coupling, on the structure that r²SCAN+rVV10 relaxed, without excitons, local fields or phonons. Each transition is smeared by 0.1 eV, which limits how well an onset is placed.", "The remaining notes are on the crystal's structure and ground state.", "Nearly all the compounds of Po from which the hull is built are copies of like elements' compounds, so a missing competing phase is likelier than usual.", "Without spin–orbit coupling, the gap in r²SCAN+rVV10 of a compound of Pb, Bi or Po can be far wider than the real one, as it is in PbTe and Bi₂Te₃.", "With spin–orbit coupling a gap in r²SCAN+rVV10 is usually too narrow, so it needn't be nearer the real one than the gap without."], "caution": "Some of these results are doubtful; see the notes after them.", "structure": {"cell": {"a": 8.662, "c": 7.314}, "sites": [["Cd", "2a", 0, 0, 0], ["Tl", "4c", 0, 0.5, 0], ["Sn", "2b", 0, 0, 0.5], ["Po", "8i", 0.186, 0.186, 0.2573]], "relaxed_in": "r²SCAN+rVV10", "starting_structure": "a guess, made by putting other elements into another crystal's structure, with its cell estimated from like compounds, by learned potentials and a fit to DFT's volumes"}, "values": {"refractive_index_at_589_nm": null, "onset_of_direct_absorption_at_1_per_μm_eV": null}, "ground_state": {"method": "r²SCAN+rVV10", "program": "dft", "energy_above_hull_meV_per_atom": 0, "magnetic_order": "none"}, "notes_on_the_results": {"notes": ["Since the unshifted direct gap with the coupling is so narrow, none of the figures in these notes is given as a value.", "Every transition is moved up by 0.08 eV, which without the coupling would make the least direct gap 0.45 eV, as in HSE06. The coupling narrows r²SCAN's least direct gap by 0.24 eV, to 0.13 eV, which the shift makes 0.21 eV. It narrows r²SCAN's band gap by 0.16 eV, and the same change turns the 0.30 eV in HSE06 into 0.14 eV.", "Averaged over polarisations, absorption reaches 1 per μm (10⁴ cm⁻¹) at 0.23 eV, which is 0.09 eV above the band gap of 0.14 eV, and 10 per μm at 0.91 eV. At 589 nm (2.10 eV) it is 43 per μm.", "Some polarisation reaches 1 per μm at 0.21 eV, and at 0.39 eV all of them do, a spread of 0.18 eV. By axis, it is first reached at 0.21 eV across c and 0.39 eV along c.", "Up to 7 eV, the mean ε₂, smoothed by 0.1 eV, has a peak of 22 at 1.3 eV.", "With the ions held, the mean permittivity is 25.61 in the static limit, for a long-wave index of 5.06 and a birefringence of 0.039. At 589 nm the mean refractive index is 3.61 (3.49 across c and 3.83 along c), with a birefringence of 0.336. That photon's energy lies above the direct gap, so the index there is the real part of a complex one, and can change fast with the wavelength. The mean index doesn't rise from 656 nm to 486, where it is 3.75 and 3.46, so it has no Abbe number.", "Sunlight (AM1.5G) offers 69.0 mA/cm² above the band gap of 0.14 eV, of which a film 500 nm thick on a mirror, with no reflection at its front, absorbs 68.0 by direct transitions. With only the radiative loss of a perfect absorber with that gap, the film's efficiency would be 0.5%.", "Without the coupling, by the same functional and shift, absorption would reach 1 per μm at 0.87 eV, which is 0.57 eV above its band gap of 0.30 eV; the spread between polarisations would be 0.31 eV; at 589 nm the absorption would be 39 per μm and the index 4.04; the film's efficiency would be 3.8%.", "With the coupling the unshifted direct gap is under 0.15 eV. In this sum one k-point at so narrow a gap stands for its whole cell of the mesh, or is missed, so the absorption near the edge and the permittivity can be out several times over."], "on_the_method": {"known_error": "Our tests don't cover a spectrum that fails its checks."}}, "run_times": {"this_property": ["r²SCAN single point, 2 runs (8 atoms): 12 s (32 k-points) and 26 s (144 k-points) on 4 vCPUs (Intel Xeon).", "r²SCAN single point with band energies, 5 runs (8 atoms, 5×5×5 k-mesh): from 24 s (bands at 20 k-points) to 57 s (bands at 59 k-points) on 4 vCPUs (Intel Xeon), summing to 2.9 min.", "HSE06 single point with band energies, 3 runs (8 atoms, 4×4×4 k-mesh): from 79 s (bands at 6 k-points) to 2.0 min (bands at 9 k-points) on 16 vCPUs (Intel Xeon), summing to 4.8 min.", "r²SCAN+SOC single point with band energies (8 atoms, 4×4×4 k-mesh, with a search for the band edges over many further k-points): 2.4 min on 16 vCPUs (AMD EPYC).", "r²SCAN+SOC ground state and band symmetries (8 atoms, 4×4×4 k-mesh): 55 s on 16 vCPUs (Intel Xeon).", "r²SCAN+SOC single point with independent-particle optics (8 atoms, 192 k-points, 5,184-point k-mesh for the optics, 96 empty bands): 17 min on 32 vCPUs (AMD EPYC).", "r²SCAN single point with independent-particle optics (8 atoms, 192 k-points, 5,184-point k-mesh for the optics, 48 empty bands): 3.0 min on 16 vCPUs (AMD EPYC).", "r²SCAN single point with independent-particle optics (8 atoms, 5×5×5 k-mesh, 48 empty bands, k·p interpolation between the k-points): 5.3 min on 4 vCPUs (Intel Xeon).", "Together these used 12 vCPU-hours."]}}